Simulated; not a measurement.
{"formula": "Zr2Zn2Ga", "space_group": "C2/m", "property": "orbital make-up of the electronic states", "method": {"name": "r²SCAN, with Löwdin's projections of the states", "program": "our DFT code", "known_error": "In our tests on 61 crystals, our DFT code and VASP agreed within 0.05 eV on a centre and 1 point on a share nine times in ten, but another choice of orbitals often changes a share by 10 to 60% of itself, and typically moves a centre by 0.1 eV, or by 0.3 for an early metal's d and 0.7 for a metal's p."}, "notes": ["Our DFT code projects the states on free atoms' orbitals, made orthogonal by Löwdin's method, and our own script averages over energy, so counts and shares are approximate.", "A shell's centre is the mean energy of the middle 80% of its filled states, over all its element's atoms, and its marks are the means around their 10% and 90% points. Its count includes its share of the bonds, so a formally empty shell has one too.", "In our tests against measurement (in arXiv:1505.05245 and arXiv:2007.11150), r²SCAN put the d states of Zn and Cd 1.6 to 3.2 eV too high.", "Energies are from the Fermi level, and states are counted down to −17 eV. A shell may have gaps between its marks, so its centre is a mean and needn't be a level. Weight in a distant band can pull a mark far out, and the centre too.", "Densities of states are of both spins, and are converged to about 5%, except beside narrow peaks and in dips. Those at the Fermi level are averaged over about 0.1 eV, so beside a steep edge they take in its tail.", "The rest of the states lies in shells that aren't named, such as most elements' outer s, or in no orbital, as between the atoms. Most metals' empty p shells aren't projected on, so their neighbours' counts and shares take in part of that weight."], "values": {"filled_shells": {"Zr 4d": {"electrons_per_atom": 3.3, "centre_eV": -1.52, "lower_mark_eV": -5.2, "upper_mark_eV": -0.3}, "Zn 3d": {"electrons_per_atom": 9.9, "centre_eV": -7.31, "lower_mark_eV": -7.8, "upper_mark_eV": -6.9}, "Ga 4s": {"electrons_per_atom": 1.3, "centre_eV": -6.87, "lower_mark_eV": -9.1, "upper_mark_eV": -2.9}, "Ga 4p": {"electrons_per_atom": 3.0, "centre_eV": -2.69, "lower_mark_eV": -6.5, "upper_mark_eV": -0.8}}, "states_at_the_fermi_level_per_eV_per_atom": 0.42, "mean_states_per_eV_per_atom_in_ranges_from_the_fermi_level": {"−1.5 to 0 eV": 0.82, "−0.3 to 0 eV": 0.61, "0 to 0.3 eV": 0.43, "0 to 1.5 eV": 0.46}, "shares_at_the_fermi_level_percent": {"Zr 4d": 80, "Ga 4p": 7, "Zn 3d": 2, "the rest": 11}, "states_at_the_fermi_level_per_eV_per_atom_of_its_element": {"Zr 4d": 0.83, "Zn 3d": 0.018, "Ga 4s": 0.009, "Ga 4p": 0.14}}, "structure": {"cell": {"a": 10.093, "b": 4.112, "c": 9.643, "beta": 116.59}, "sites": [["Zr", "4i", 0.005, 0, 0.3214], ["Zr", "4i", 0.1815, 0, 0.0923], ["Zn", "4i", 0.3624, 0, 0.4391], ["Zn", "4i", 0.4721, 0, 0.1136], ["Ga", "4i", 0.2774, 0, 0.6678]], "relaxed_in": "r²SCAN", "starting_structure": "a calculated one from the Alexandria database"}, "ground_state": {"method": "r²SCAN", "program": "our DFT code", "energy_above_hull_meV_per_atom": 77, "magnetic_order": "none"}, "notes_on_the_results": {"notes": ["Within 1.5 eV of the Fermi level the density of states, per eV and atom and averaged over about 0.1 eV, is highest (1.02) at −0.65 eV. It stays above half of that from −1.63 to −0.08 eV, which reaches beyond those 1.5 eV. Within 1.5 eV of the Fermi level it is lowest (0.26) at +1.40 eV."]}, "run_times": {"this_property": ["Our DFT code, r²SCAN single point with density of states (10 atoms, 10×10×10 k-mesh, 18×18×18 k-mesh for the density of states): 2.6 min on 16 vCPUs (Intel Xeon)."]}}